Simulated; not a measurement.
{"material": "amorphous Hf₅₄Ti₂₄Zr₂₂ oxide", "nominal_atomic_percent": {"Hf": 18.0, "O": 66.67, "Ti": 8.0, "Zr": 7.33}, "how_its_cells_were_made": "The learned potential PET-MAD-S 1.6 cooled 6 melts of about 100 atoms (starting temperature 4200 to 4500 K) at 91 to 99 K/ps, with its pressure corrected to DFT's, to 45% of their starting temperature, and then to 300 K in a few ps. VASP, in r²SCAN+rVV10 without spin, then relaxed each glass's atoms and volume at 0 K. Springs kept the hot anions from pairing. So fast a quench leaves more disorder than a real glass has, and the composition may really crystallise or unmix.", "cell": "Number 4 of 6. One cell's values scatter about the glass's.", "atoms_in_the_cell": {"Hf": 18, "O": 66, "Ti": 8, "Zr": 7}, "structure": {"method": "A learned potential's quench, last relaxed in r²SCAN+rVV10 by our DFT code.", "cubic_cell_side_angstrom": 10.558, "positions_angstrom": {"Hf": [[7.33, 10.09, 7.09], [0.09, 0.81, 6.53], [7.81, 6.06, 9.99], [3.32, 0.93, 4.08], [0.54, 2.32, 9.51], [3.42, 8.66, 2.11], [5.55, 7.08, 7.74], [8.91, 10.34, 9.75], [0.62, 5.22, 0.43], [8.16, 2.37, 4.89], [6.09, 0.29, 2.06], [2.59, 8.84, 6.94], [0.68, 0.07, 1.69], [8.64, 2.06, 1.69], [0.4, 3.42, 3.21], [3.19, 4.11, 8.81], [4.62, 9.7, 9.7], [3.55, 5.77, 2.78]], "O": [[1.99, 1.28, 5.9], [10.02, 4.11, 9.53], [4.06, 5.6, 7.74], [4.33, 2.15, 5.48], [3.45, 9.83, 5.39], [10.37, 8.76, 2.79], [4.44, 3.5, 10.32], [2.28, 7.36, 3.36], [7.45, 0.87, 8.69], [3.54, 10.5, 8.02], [10.26, 3.57, 1.35], [6.03, 10.47, 5.72], [1.84, 1.35, 0.62], [2.14, 2.36, 3.22], [4.81, 7.43, 3.25], [2.23, 4.23, 6.75], [3.7, 6.86, 1.04], [4.17, 7.58, 6.17], [8.08, 7.94, 0.68], [6.06, 6.75, 9.6], [4.48, 1.65, 2.39], [1.63, 7.09, 6.1], [0.0, 5.43, 7.38], [6.82, 7.92, 6.15], [10.15, 6.23, 2.33], [9.49, 7.23, 5.48], [1.23, 8.18, 8.57], [0.66, 9.42, 6.39], [10.2, 1.32, 2.8], [8.64, 3.55, 3.2], [5.39, 9.04, 1.01], [9.81, 6.55, 10.16], [6.02, 9.12, 8.36], [3.77, 8.01, 8.66], [2.09, 5.78, 9.48], [7.46, 4.1, 9.12], [10.5, 0.55, 8.52], [7.0, 2.52, 6.59], [7.39, 1.3, 3.28], [2.02, 4.6, 2.07], [7.1, 6.1, 3.61], [8.85, 8.99, 8.12], [4.59, 10.0, 3.26], [4.77, 2.85, 7.89], [6.18, 5.32, 6.56], [1.21, 7.3, 0.81], [2.16, 10.15, 2.88], [8.76, 0.58, 5.92], [9.77, 1.39, 0.13], [2.9, 9.3, 0.23], [8.35, 6.23, 7.92], [6.9, 2.93, 1.05], [6.46, 3.65, 4.42], [0.66, 5.0, 4.52], [2.3, 2.26, 8.37], [7.76, 0.26, 0.88], [7.17, 5.53, 1.26], [10.35, 2.56, 5.05], [4.9, 4.36, 2.31], [8.78, 4.33, 5.98], [5.25, 0.89, 10.47], [10.3, 2.82, 7.51], [1.88, 3.64, 10.35], [10.36, 9.43, 0.29], [6.9, 9.05, 3.23], [3.81, 5.15, 4.73]], "Ti": [[6.7, 4.3, 2.57], [3.07, 5.87, 6.15], [2.36, 7.52, 9.94], [9.92, 7.8, 1.18], [8.98, 4.32, 7.95], [0.47, 4.12, 6.17], [3.41, 1.53, 7.09], [5.62, 3.5, 6.07]], "Zr": [[6.14, 2.53, 9.62], [0.38, 7.18, 3.97], [10.21, 7.54, 7.45], [6.56, 7.54, 2.04], [3.15, 2.78, 1.35], [7.73, 6.08, 5.49], [5.32, 8.85, 4.85]]}}, "density": {"method": "The volume that VASP's r²SCAN+rVV10 gave after the learned potential's quench.", "known_error": "It was 4% from the measured density (root mean square) in 45 oxide glasses and dense films.", "g_per_cm3": 7.46}, "thermal_conductivity": {"method": "Calculated by the harmonic theory of Allen and Feldman, in r²SCAN+rVV10 without spin, by our plane-wave PAW DFT code. That relaxed the cell's atoms again at its volume, to 0.003 eV/Å, and found its force constants by perturbation theory, at 500 eV and Γ. They were interpolated to 4×4×4 wavevectors, with the long-ranged forces of the Born charges. A mode's diffusivity sums its couplings to the others by the heat flux, and we gave that sum's delta function a Gaussian's standard deviation of 1.2 meV, which is four spacings of the lower half of the modes. The modes have Bose–Einstein statistics, and the structure is frozen at every temperature. Anharmonicity, the long free paths of sound waves, any electrons' heat and a film's interfaces are left out.", "known_error": "It usually reads low, and it failed its check on films. For about 55 bulk oxide glasses at room temperature, it gave a median 0.8 of the measured value, and 0.65 to 1.1 for eight in ten. About a quarter of those were measured as diffusivities, which we multiplied by our own heat capacities. For 19 oxide and nitride films the median was 0.8 too, but that range was 0.5 to 1.6, and it predicted the changes between one laboratory's films no better than assuming none. In–Zn and In–Ga–Zn oxides read 0.45 to 0.75, and no oxide of Hf or Zr could be checked. Other temperatures are nearly unchecked, and the cold values can be much lower still, as Si₃N₄'s was at 100 K.", "at_300_k_w_per_m_k": 0.906, "along_x_y_and_z_at_300_k_w_per_m_k": [0.91, 0.871, 0.936], "by_temperature_w_per_m_k": {"100 K": 0.408, "150 K": 0.588, "200 K": 0.728, "250 K": 0.831, "300 K": 0.906, "400 K": 0.999, "500 K": 1.05, "600 K": 1.08}}, "dielectric_response": {"method": "Perturbation theory in r²SCAN+rVV10 by our DFT code, on a shifted 2×2×2 mesh, with the ions' part from the harmonic modes at Γ. One soft mode can dominate that part in a cell.", "known_error": "These weren't themselves checked against measurements. In 356 oxide cells both constants were a median 2% above those of a method in VASP, whose static constant erred by about 25% against measured oxides. That one was 1.6 to 1.8 times too high for five of nine films with much La or Zr, and only 0.4 to 0.6 of the four highest measured constants, those of Nb₂O₅, SrTa₂O₆, LaLuO₃ and a bismuth borate.", "electronic_dielectric_constant": 4.81, "static_dielectric_constant": 26.1, "mean_born_charges_e": {"Hf": 5.15, "O": -2.58, "Ti": 4.97, "Zr": 5.38}}, "run_times": ["r²SCAN+rVV10 relaxation, perturbation theory with a field and Allen–Feldman sums in our DFT code (99 atoms): 794 s on 16 vCPUs (AMD EPYC)."]}